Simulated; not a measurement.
{"step": "CC(O)CO* → CC(C)O* + O*", "face": "Mo(111)", "about": "Part of a network of reactions for the thermal atomic layer deposition of Mo on itself. The slab was cut from the crystal at rev-vdW-DF2's lattice (a = 3.149 Å), and is 9.7 Å thick, with its lowest 50% of atoms held. In rev-vdW-DF2 its surface energy is 8% above that of the lowest face that was tried, (110). In rev-vdW-DF2's tests of this slab with Cl, CO and an adatom, a finer k-mesh than the energies' moved an energy of adsorption by up to 0.03 eV (1.5%), a wider cell (where the site was the same) by 0.010 eV (0.6%), and more held layers by 0.06 eV (3.7%), where the percentages are of those energies' mean size.", "method": "Plane-wave PAW DFT in our DFT code. rev-vdW-DF2 made the structures and vibrations, from starts that learned potentials proposed, and r²SCAN+rVV10, optB88-vdW and RPBE are single points on those structures. optB88-vdW is close kin to rev-vdW-DF2, so their agreement shows little, and RPBE has no dispersion, so it binds large fragments too weakly. A star marks what is adsorbed. Each fragment is alone in its cell on a clean face, where a film that grows is crowded and rough. Energies are electronic, with no zero-point energy unless they say so. The slab is Mo84, with its lowest 42 atoms held, in a cell of 1.20 nm² by 25 Å, with a dipole correction. Its k-mesh is 2×2 shifted for structures and 3×3 shifted for energies, which are extrapolated from a Gaussian smearing of 0.2 eV. Each energy had a search for lower electronic states. rev-vdW-DF2's also tested for a magnet, and the other methods have spin only where it found one. Wavenumbers are with the slab held still, so by the reduced mass the stretch of a bond to one of its atoms is too low, by up to about half where that atom is much the lighter. Reactants and products are each at their lowest found, and apart, from runs that aren't among those timed here. Atoms count as bonded within 1.22 times the sum of their covalent radii plus 0.1 Å, and hollows of different stacking aren't told apart.", "search": "The learned potential PET-MAD began 18 scans and 40 guesses with the bonds half made, and refined the lowest, which it also tried at 24 other places. Another learned potential climbed from 32 copies of the lowest tops. DFT tried 2 of the lowest paths, and a lower one may exist. Moves between sites and conformers are taken to be faster than the step. One calculator jumped between all these structures, which is the likely cause of any warning on its trajectory's energy.", "known_errors": ["Against 15 barriers of small molecules on Ru, Rh, Ir and NiAl, derived from measurements (three are those of functionals that match molecular beams, one of them RPBE), the mean absolute error was 0.41 eV (46% of the mean size) in rev-vdW-DF2, 0.50 (55%) in r²SCAN+rVV10, 0.35 (39%) in optB88-vdW and 0.16 (18%) in RPBE. On average rev-vdW-DF2 put the 7 from the gas 0.56 eV (77%) too low, the 5 splittings on the surface 0.29 eV (31%) too low and the 3 recombinations 0.28 eV (22%) too high. In rev-vdW-DF2, 29 differences between them of over 0.2 eV (0.87 on average) were 58% off, and 86% had the right sign. So rev-vdW-DF2 missed our pass mark (0.2 eV and 25%, with differences under 50% off and 85% right in sign). RPBE met it. Trends between faces are barely tested. No measured case had a halogen, a precursor or a large ligand, or was on Mo or a silicide.", "No measured case had B, Si, P, a bare cluster or a C–C scission, and the error in an energy of formation grows with each atom.", "A random 162 steps were searched again on PET-MAD alone, about three times as hard and from another seed. In rev-vdW-DF2 its top was over 0.1 eV lower (about 14% of a typical barrier) in 24, and that much higher in 11. Only 10 of the lower ones were converged saddles that lead to the products, and those were at most 0.5 eV lower.", "As a test of the program alone, VASP made r²SCAN+rVV10 single points on the same structures for 1099 steps of smaller fragments without spin. Its barriers differed from our DFT code's by a mean 0.004 eV (0.6% of their mean size), and by at most 0.03."], "outcome": "The top is a saddle that was converged on DFT's forces, with a negative curvature along its mode. DFT relaxations from its two sides gave the structures before and after it. Those could stop at 0.05 eV/Å, so either may be a shelf and no true minimum.", "top_above_the_reactants_eV": {"rev-vdW-DF2": 0.81, "r²SCAN+rVV10": 0.91, "optB88-vdW": 0.81, "RPBE": 0.84, "range": "0.10 eV, 12% of their mean size (0.10 eV without RPBE)"}, "reaction_energy_eV": {"rev-vdW-DF2": -0.86, "r²SCAN+rVV10": -0.88, "optB88-vdW": -0.85, "RPBE": -0.7, "range": "0.18 eV, 22% of their mean size (0.03 eV without RPBE)", "signs": "agree"}, "rates": {"about": "By transition-state theory, at kT/h over the highest in free energy of the top and the two sides, with no tunnelling, diffusion or count of equivalent paths. Where two fragments meet, a constant is per site, and is to be multiplied by both coverages. The adsorbate's atoms vibrate harmonically on a rigid slab, with imaginary modes and those under 50 cm⁻¹ raised to that, which understates the entropy of what is loosely bound.", "°C": [200, 300, 400], "forward": {"rev-vdW-DF2_zero_point_change_to_the_top_eV": -0.05, "rev-vdW-DF2_prefactor_over_the_top_at_300_°C_per_s": "9.2e+12", "log10_rate_constant_per_s": {"rev-vdW-DF2": [4.9, 6.3, 7.4], "r²SCAN+rVV10": [3.7, 5.4, 6.6], "optB88-vdW": [4.8, 6.3, 7.3], "RPBE": [4.5, 6.0, 7.1], "range": [1.2, 0.9, 0.8], "range_without_RPBE": [1.2, 0.9, 0.8]}}, "backward": {"rev-vdW-DF2_zero_point_change_to_the_top_eV": -0.01, "rev-vdW-DF2_prefactor_over_the_top_at_300_°C_per_s": "5.5e+12", "log10_rate_constant_per_s": {"rev-vdW-DF2": [-5.0, -1.9, 0.3], "r²SCAN+rVV10": [-6.3, -2.9, -0.6], "optB88-vdW": [-4.8, -1.8, 0.4], "RPBE": [-3.6, -0.8, 1.3], "range": [2.7, 2.1, 1.9], "range_without_RPBE": [1.5, 1.1, 1.0]}}}, "in_rev-vdW-DF2": {"apart": {"CC(O)CO*": "C to 4 Mo; C to 2 Mo (×2); O to 2 Mo (×2)", "CC(C)O*": "C to 4 Mo (×2); C to 2 Mo; O to 2 Mo", "O*": "O to 4 Mo"}, "along_the_path": {"before": {"eV_against_the_top_on_the_structures_mesh": -0.79, "parting_C4–O5_Å": 1.37, "bonded": "C to 4 Mo; C to 2 Mo (×2); O to 2 Mo (×2)"}, "top": {"eV_against_the_top_on_the_structures_mesh": 0.0, "parting_C4–O5_Å": 1.91, "bonded": "C to 4 Mo; C to 2 Mo; O to 2 Mo (×2); C to 3 Mo"}, "after": {"eV_against_the_top_on_the_structures_mesh": -1.34, "parting_C4–O5_Å": 3.09, "bonded": "C to 4 Mo; C to 2 Mo; O to 2 Mo; C to 3 Mo; O to 4 Mo"}}, "at_the_top": {"bonds_to_the_slab_Å": {"C1–Mo(s)": [2.04, 2.22, 2.24, 2.34], "C2–Mo(s)": [2.35, 2.56], "O3–Mo(s)": [2.17, 2.19], "C4–Mo(s)": [1.98, 2.32, 2.5], "O5–Mo(s)": [2.01, 2.02]}, "own_bonds_Å": {"C1–C2": 1.42, "C2–O3": 1.39, "C2–C4": 1.42}, "bader_charge_e": -2.9, "bader_charges_e": {"C1": -0.88, "C2": 0.41, "O3": -1.07, "C4": -0.46, "O5": -0.9}, "work_function_eV": {"clean": 4.27, "with_it": 4.56}, "d_band_centre_of_the_bonded_atoms_when_clean_eV": -0.17, "largest_move_of_a_slab_atom_Å": 0.36, "wavenumbers_cm-1": "416i 222 272 287 353 365 394 454 506 554 595 616 937 1182 1321", "structure_Å": "C1 0.00 0.00 0.56; C2 -0.05 1.34 1.01; O3 1.14 2.01 1.29; C4 -1.23 2.11 0.87; O5 -2.57 0.80 1.21; Mo(s) -0.42 1.17 -1.31; Mo(s) 0.55 -1.52 -0.70; Mo(s) -2.02 -0.81 0.12; Mo(s) 2.21 0.59 0.04; Mo(s) 1.40 3.17 -0.55; Mo(s) -3.00 1.65 -0.56; Mo(s) -1.35 3.91 0.05"}}, "run_times": ["a search for a fragment's poses with the learned potential PET-MAD (89 atoms): 989 s on 16 vCPUs (AMD EPYC).", "a search for a step's saddles with the learned potential PET-MAD (89 atoms): 921 s on 16 vCPUs (AMD EPYC).", "rev-vdW-DF2 search for a saddle and its ends in our DFT code, with the learned potential PET-MAD choosing the steps (89 atoms): 1,955 s on 16 vCPUs (Intel Xeon).", "rev-vdW-DF2 relaxation of a slab in our DFT code (84 atoms): 71 s on 16 vCPUs (Intel Xeon).", "rev-vdW-DF2 single point on a slab in our DFT code, with a search for lower electronic states, 3 runs (84 to 89 atoms): 55 to 929 s each on 16 vCPUs (AMD EPYC, Intel Xeon).", "r²SCAN+rVV10 single point on a slab in our DFT code, with a search for lower electronic states, 2 runs (84 to 89 atoms): 183 to 251 s each on 16 vCPUs (AMD EPYC).", "optB88-vdW single point on a slab in our DFT code, with a search for lower electronic states, 2 runs (84 to 89 atoms): 81 to 262 s each on 16 vCPUs (Intel Xeon).", "RPBE single point on a slab in our DFT code, with a search for lower electronic states, 2 runs (84 to 89 atoms): 120 to 168 s each on 16 vCPUs (Intel Xeon).", "searches for saddles and their ends with a learned potential, and not DFT (89 atoms): 14 s on one shared H100.", "rev-vdW-DF2 force constants of an adsorbate by finite differences in our DFT code (89 atoms): 854 s on 16 vCPUs (Intel Xeon)."]}